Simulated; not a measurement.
{"formula": "Ti5Fe4Ga", "space_group": "P4/mmm", "property": "magnetic ground state among collinear orders", "method": {"name": "r²SCAN", "program": "dft", "known_error": "On metals of V to Ni other than oxides and halides in our tests, it told rightly whether a magnet has a net moment or is an antiferromagnet in 82 of 96, made strong magnets' net moments 14% too large on average, and gave moments to 13 of 22 that have no magnetic order. Its competing phases and elements may have used any of our builds. Put on one zero, their energies agreed within 0.13 meV per atom in nine of ten, but about one magnetic run in fifty ended in another state."}, "notes": ["The moments are spins alone, and a site's is that within a sphere whose radius is about 0.4 of its atom's shortest bond.", "A label such as Ti1 counts that element's sites, in the structure's order.", "The polarisation is averaged over about 0.1 eV.", "Moments that are too large can reverse the polarisation's sign, as they do in iron.", "r²SCAN puts the magnetic metals Cr, Fe and Co too low in energy beside many of their compounds, so one that has been made can seem unstable, most of all where that element is among its competing phases.", "In our tests r²SCAN made most magnetic metals' net moments too large, a few by over half. A weak moment can be several times too large, and even a large one may not be real."], "caution": "Some of these results are doubtful; see the notes after them.", "structure": {"cell": {"a": 3.038, "c": 15.09}, "sites": [["Ti", "1a", 0, 0, 0], ["Ti", "2g", 0, 0, 0.1966], ["Ti", "2g", 0, 0, 0.389], ["Fe", "2h", 0.5, 0.5, 0.0991], ["Fe", "2h", 0.5, 0.5, 0.2997], ["Ga", "1d", 0.5, 0.5, 0.5]], "relaxed_in": "r²SCAN", "starting_structure": "a calculated one from the Alexandria database"}, "values": {"magnetic_order": "ferrimagnetic", "kind_of_order_is_decided_in_this_method": false, "net_moment_μB_per_formula_unit": 1.87, "magnetisation_T": 0.16, "site_moments_μB": {"Ti1": -0.9, "Ti2": -0.84, "Ti3": -0.52, "Fe1": 1.93, "Fe2": 1.77}, "spin_polarisation_at_fermi_level_percent": 6, "list_of_orders": [{"order": "the ground state's order (spins opposed in all of the Fe1–Ti2 pairs at 2.60 Å, all of the Fe1–Ti1 pairs at 2.62 Å, none of the Fe1–Fe2 pairs at 3.03 Å and none of the Fe2–Fe2 pairs at 6.04 Å)", "energy_meV_per_magnetic_atom": 0}, {"order": "spins opposed in all of the Fe1–Ti2 pairs at 2.60 Å, all of the Fe1–Ti1 pairs at 2.62 Å, none of the Fe1–Fe2 pairs at 3.03 Å and all of the Fe2–Fe2 pairs at 6.04 Å", "energy_meV_per_magnetic_atom": 0.8}, {"order": "spins opposed in all of the Fe1–Ti2 pairs at 2.60 Å, none of the Fe1–Fe2 pairs at 3.03 Å and all of the Fe2–Fe2 pairs at 6.04 Å (0.7 μB on only 2/3 of the Ti)", "energy_meV_per_magnetic_atom": 26}]}, "ground_state": {"method": "r²SCAN", "program": "dft", "energy_above_hull_meV_per_atom": 26}, "notes_on_the_results": {"notes": ["By their coarse meshes of k-points, the list's energies can be several meV off.", "The magnetic order is undecided, since the lowest states are too close to rank with confidence. One of them has opposed spins and no net moment, and the values are for another.", "This is the lowest state found from 62 collinear starts. The list's distances and energies, per Fe, are from rougher runs with fewer k-points, on the structure relaxed from parallel spins. Some spins of a parallel start turned over by themselves, so there is no relaxed parallel state to compare with. The list leaves out further states, from +29 up."]}}